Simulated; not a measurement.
{"series": "Ions by the loss of NH2 from NbO(NH2)ₙ, in the gas", "what_changes": "the number of NH2 ligands, n", "about": "These values are gathered from the members' own records, and the series may have further members that aren't given here. A pair of members is compared in the methods that have both. The methods disagree on it if two put it in opposite orders, each by more than any stated margin, and it's otherwise too close to tell if one is within that margin. Signs are counted likewise. A percentage is null where the mean size is within the margin. Agreement between methods doesn't show that they're right.", "quantities": [{"quantity": "the threshold at 0 K of dissociative attachment, with the electron on what is lost, in eV", "methods_and_checks": ["A threshold is the least energy that an electron has to bring for the parts at rest, with no barrier or resonance calculated, and a negative one means that the step gives out energy. Single points in PySCF, in a triple-zeta basis with diffuse functions (quadruple zeta for CCSD(T)), on ωB97X-D3(BJ) structures, with a shared spin–orbit shift and, unless the value is vertical, zero-point energy. A member may never have been made. Each ion has the lowest form that any start reached. Other isomers weren't searched for, and may lie lower. Thresholds of attachment aren't checked against measurements."], "members": [{"member": "e⁻ + NbO(NH2) → NbO + NH2⁻", "ωB97M-V": 3.0, "PBE0-D3(BJ)": 2.97, "r²SCAN-D4": 3.02, "B2GP-PLYP-D3(BJ)": 3.0, "CCSD(T)": 2.91}, {"member": "e⁻ + NbO(NH2)2 → NbO(NH2) + NH2⁻", "ωB97M-V": 3.86, "PBE0-D3(BJ)": 3.88, "r²SCAN-D4": 3.87, "B2GP-PLYP-D3(BJ)": 3.91, "CCSD(T)": 3.89}, {"member": "e⁻ + NbO(NH2)3 → NbO(NH2)2 + NH2⁻", "note": "NbO(NH2)3 keeps 1 imaginary mode, of up to 79i cm⁻¹, which pushing the atoms that way didn't remove.", "ωB97M-V": 3.33, "PBE0-D3(BJ)": 3.39, "r²SCAN-D4": 3.36, "B2GP-PLYP-D3(BJ)": 3.4, "CCSD(T)": 3.3}], "agreement": {"margin": 0.05, "all methods": {"on_each_member's_sign": {"agree": 3, "disagree": 0}, "on_each_pair's_order": {"agree": 3, "disagree": 0}}, "PBE0-D3(BJ) against ωB97M-V": {"on_each_member's_sign": {"agree": 3, "disagree": 0}, "on_each_pair's_order": {"agree": 3, "disagree": 0}, "mean_difference": 0.0167, "mean_absolute_difference_as_percent_of_the_mean_size": 1.1, "mean_absolute_difference_in_changes_between_members_as_percent_of_their_mean_size": 10.5}, "r²SCAN-D4 against ωB97M-V": {"on_each_member's_sign": {"agree": 3, "disagree": 0}, "on_each_pair's_order": {"agree": 3, "disagree": 0}, "mean_difference": 0.02, "mean_absolute_difference_as_percent_of_the_mean_size": 0.6, "mean_absolute_difference_in_changes_between_members_as_percent_of_their_mean_size": 2.3}, "B2GP-PLYP-D3(BJ) against ωB97M-V": {"on_each_member's_sign": {"agree": 3, "disagree": 0}, "on_each_pair's_order": {"agree": 3, "disagree": 0}, "mean_difference": 0.04, "mean_absolute_difference_as_percent_of_the_mean_size": 1.2, "mean_absolute_difference_in_changes_between_members_as_percent_of_their_mean_size": 8.1}, "CCSD(T) against ωB97M-V": {"on_each_member's_sign": {"agree": 3, "disagree": 0}, "on_each_pair's_order": {"agree": 3, "disagree": 0}, "mean_difference": -0.03, "mean_absolute_difference_as_percent_of_the_mean_size": 1.5, "mean_absolute_difference_in_changes_between_members_as_percent_of_their_mean_size": 14.0}}}, {"quantity": "the threshold at 0 K of dissociative ionisation, in eV", "methods_and_checks": ["A threshold is the least energy that an electron has to bring for the parts at rest, with no barrier or resonance calculated, and a negative one means that the step gives out energy. Single points in PySCF, in a triple-zeta basis with diffuse functions (quadruple zeta for CCSD(T)), on ωB97X-D3(BJ) structures, with a shared spin–orbit shift and, unless the value is vertical, zero-point energy. A member may never have been made. Each ion has the lowest form that any start reached. Other isomers weren't searched for, and may lie lower. The check that follows covers only the members that are marked as within it. On 16 measured thresholds of dissociative ionisation (of halomethanes, three hydrides and three carbonyls), ωB97M-V is off by a mean of 0.25 eV (2.1%), which passes the limit of 3% that was set beforehand, as do its trends."], "members": [{"member": "e⁻ + NbO(NH2) → NbO⁺ + NH2 + 2 e⁻", "ωB97M-V": 10.64, "PBE0-D3(BJ)": 10.77, "r²SCAN-D4": 11.02, "B2GP-PLYP-D3(BJ)": 10.75, "CCSD(T)": 10.81}, {"member": "e⁻ + NbO(NH2)2 → NbO(NH2)⁺ + NH2 + 2 e⁻", "ωB97M-V": 11.37, "PBE0-D3(BJ)": 11.29, "r²SCAN-D4": 11.25, "B2GP-PLYP-D3(BJ)": 11.29, "CCSD(T)": 11.38}, {"member": "e⁻ + NbO(NH2)3 → NbO(NH2)2⁺ + NH2 + 2 e⁻", "note": "NbO(NH2)3 keeps 1 imaginary mode, of up to 79i cm⁻¹, which pushing the atoms that way didn't remove.", "ωB97M-V": 11.04, "PBE0-D3(BJ)": 10.92, "r²SCAN-D4": 10.84, "B2GP-PLYP-D3(BJ)": 10.95, "CCSD(T)": 11.03}], "agreement": {"margin": 0.05, "all methods": {"on_each_member's_sign": {"agree": 3, "disagree": 0}, "on_each_pair's_order": {"agree": 2, "disagree": 1}}, "PBE0-D3(BJ) against ωB97M-V": {"on_each_member's_sign": {"agree": 3, "disagree": 0}, "on_each_pair's_order": {"agree": 3, "disagree": 0}, "mean_difference": -0.0233, "mean_absolute_difference_as_percent_of_the_mean_size": 1.0, "mean_absolute_difference_in_changes_between_members_as_percent_of_their_mean_size": 34.2}, "r²SCAN-D4 against ωB97M-V": {"on_each_member's_sign": {"agree": 3, "disagree": 0}, "on_each_pair's_order": {"agree": 2, "disagree": 1}, "mean_difference": 0.02, "mean_absolute_difference_as_percent_of_the_mean_size": 2.1, "mean_absolute_difference_in_changes_between_members_as_percent_of_their_mean_size": 79.5}, "B2GP-PLYP-D3(BJ) against ωB97M-V": {"on_each_member's_sign": {"agree": 3, "disagree": 0}, "on_each_pair's_order": {"agree": 3, "disagree": 0}, "mean_difference": -0.02, "mean_absolute_difference_as_percent_of_the_mean_size": 0.8, "mean_absolute_difference_in_changes_between_members_as_percent_of_their_mean_size": 27.4}, "CCSD(T) against ωB97M-V": {"on_each_member's_sign": {"agree": 3, "disagree": 0}, "on_each_pair's_order": {"agree": 3, "disagree": 0}, "mean_difference": 0.0567, "mean_absolute_difference_as_percent_of_the_mean_size": 0.6, "mean_absolute_difference_in_changes_between_members_as_percent_of_their_mean_size": 24.7}}}, {"quantity": "the threshold at 0 K of dissociative attachment, with the electron on what remains, in eV", "methods_and_checks": ["A threshold is the least energy that an electron has to bring for the parts at rest, with no barrier or resonance calculated, and a negative one means that the step gives out energy. Single points in PySCF, in a triple-zeta basis with diffuse functions (quadruple zeta for CCSD(T)), on ωB97X-D3(BJ) structures, with a shared spin–orbit shift and, unless the value is vertical, zero-point energy. A member may never have been made. Each ion has the lowest form that any start reached. Other isomers weren't searched for, and may lie lower. Thresholds of attachment aren't checked against measurements."], "members": [{"member": "e⁻ + NbO(NH2) → NbO⁻ + NH2", "note": "In the reference determinant of B2GP-PLYP-D3(BJ), NbO⁻ is a mixture of spins (⟨S²⟩ is 2.24, against 2.00 for a pure triplet), which makes B2GP-PLYP-D3(BJ) less sure.", "ωB97M-V": 2.51, "PBE0-D3(BJ)": 2.58, "r²SCAN-D4": 2.68, "B2GP-PLYP-D3(BJ)": 2.62, "CCSD(T)": 2.37}, {"member": "e⁻ + NbO(NH2)2 → NbO(NH2)⁻ + NH2", "note": "The doublet of NbO(NH2)⁻ lies too close to its quartet to be sure of its spin.", "ωB97M-V": 3.55, "PBE0-D3(BJ)": 3.42, "r²SCAN-D4": 3.43, "B2GP-PLYP-D3(BJ)": 3.66, "CCSD(T)": 3.57}, {"member": "e⁻ + NbO(NH2)3 → NbO(NH2)2⁻ + NH2", "note": "NbO(NH2)3 keeps 1 imaginary mode, of up to 79i cm⁻¹, which pushing the atoms that way didn't remove.", "ωB97M-V": 3.37, "PBE0-D3(BJ)": 3.44, "r²SCAN-D4": 3.44, "B2GP-PLYP-D3(BJ)": 3.41, "CCSD(T)": 3.27}], "agreement": {"margin": 0.05, "all methods": {"on_each_member's_sign": {"agree": 3, "disagree": 0}, "on_each_pair's_order": {"agree": 2, "disagree": 0, "too_close_to_tell": 1}}, "PBE0-D3(BJ) against ωB97M-V": {"on_each_member's_sign": {"agree": 3, "disagree": 0}, "on_each_pair's_order": {"agree": 2, "disagree": 0, "too_close_to_tell": 1}, "mean_difference": 0.00333, "mean_absolute_difference_as_percent_of_the_mean_size": 2.9, "mean_absolute_difference_in_changes_between_members_as_percent_of_their_mean_size": 19.2}, "r²SCAN-D4 against ωB97M-V": {"on_each_member's_sign": {"agree": 3, "disagree": 0}, "on_each_pair's_order": {"agree": 2, "disagree": 0, "too_close_to_tell": 1}, "mean_difference": 0.04, "mean_absolute_difference_as_percent_of_the_mean_size": 3.8, "mean_absolute_difference_in_changes_between_members_as_percent_of_their_mean_size": 27.9}, "B2GP-PLYP-D3(BJ) against ωB97M-V": {"on_each_member's_sign": {"agree": 3, "disagree": 0}, "on_each_pair's_order": {"agree": 3, "disagree": 0}, "mean_difference": 0.0867, "mean_absolute_difference_as_percent_of_the_mean_size": 2.8, "mean_absolute_difference_in_changes_between_members_as_percent_of_their_mean_size": 6.7}, "CCSD(T) against ωB97M-V": {"on_each_member's_sign": {"agree": 3, "disagree": 0}, "on_each_pair's_order": {"agree": 3, "disagree": 0}, "mean_difference": -0.0733, "mean_absolute_difference_as_percent_of_the_mean_size": 2.8, "mean_absolute_difference_in_changes_between_members_as_percent_of_their_mean_size": 15.4}}}]}